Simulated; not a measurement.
{"formula": "FeClF6", "space_group": "P2_1", "property": "magnetocrystalline anisotropy and orbital moments", "method": {"name": "r²SCAN with spin–orbit coupling, in the projected form, by second variation, without the spins' canting", "program": "dft", "known_error": "On insulators with first-row d³ or high-spin d⁵ ions in our tests, it missed the measured anisotropy by up to 0.35 meV per magnetic atom. On eight of those in the DFT code, second variation missed by up to 0.13 meV, which was half of that crystal's measured value, and gave the wrong sign for one with a tiny anisotropy. r²SCAN has no unique form for spins that can tilt. On 60 random magnets with small cells, in the DFT code but with older PAW data and coarser k-meshes, the spin–orbit part in its multicollinear form, which we trust less, differed from the projected form's by a median of 21%, and had the other sign for 6."}, "notes": ["These values belong to the calculated collinear order, which may well not be the real one, and another order would have others.", "The anisotropy is for 0 K, and includes the dipolar energy. We haven't tested the orbital moments against measurements.", "An element's sites are numbered as they come in the structure.", "The remaining notes are on the crystal's structure and ground state.", "In our tests on five chlorides and bromides, the gap in r²SCAN with a U was up to 1.5 eV too narrow. We have tested no fluoride, whose gap may be several eV too narrow.", "r²SCAN+U+rVV10 can choose the wrong magnetic order, or give one to a crystal that really has none."], "caution": "Some of these results are doubtful; see the notes after them.", "structure": {"cell": {"a": 4.764, "b": 4.624, "c": 10.783, "beta": 106.25}, "sites": [["Fe", "2a", 0.208, 0, 0.4314], ["Cl", "2a", -0.0628, 0.4432, 0.1747], ["F", "2a", -0.0601, 0.7844, 0.2964], ["F", "2a", -0.0745, 0.1753, 0.0727], ["F", "2a", 0.1022, 0.7638, 0.56], ["F", "2a", 0.3466, 0.101, 0.9251], ["F", "2a", 0.2861, 0.2368, 0.2961], ["F", "2a", 0.475, 0.2375, 0.5607]], "relaxed_in": "r²SCAN+U+rVV10 (U = 2.5 eV on Fe)", "starting_structure": "a guess, made by putting other elements into another crystal's structure, and relaxing or resizing it with learned potentials"}, "values": {"anisotropy_constant_MJ_per_m3": 0.015, "anisotropy_energy_meV_per_magnetic_atom": 0.011, "easy_axis": "b", "hard_axis": "[1 0 −0.19]", "direction_is_clear_of_the_known_error": false, "orbital_moments_μB": {"spins along b": {"Fe": 0.012}, "spins along [1 0 0.70]": {"Fe": 0.012}}}, "ground_state": {"method": "r²SCAN+U+rVV10", "program": "dft", "energy_above_hull_meV_per_atom": 30, "magnetic_order": "antiferromagnetic"}, "notes_on_the_results": {"notes": ["In the calculated order, spins are opposed in all of the Fe–Fe pairs at 3.60 Å and in all at 3.62 Å. The real crystal's pattern can be another.", "Spin–orbit coupling is added to the collinear state by second variation. In r²SCAN the spin moments within atomic spheres are Fe ±3.98, F1 ±0.09, F5 ±0.10 μB. This calculation leaves out the U, so its moments and gap differ from the ground state's. Without spin–orbit coupling, and on a rough k-mesh, the gap is about 2.8 eV.", "The easiest direction comes out as b. Spins along [1 0 0.70] cost 0.0106 meV per magnetic atom more, and along [1 0 −0.19], the hardest, 0.0141. The barrier between the first two is K = 0.0148 MJ/m³. K is less than semilocal functionals usually miss by in an insulator, so which direction is easier isn't settled.", "In meV per magnetic atom, the energy along [1 0 0.70] less that along b is made of +0.0081 from spin–orbit coupling in second variation and +0.0025 from the dipolar fields between the atoms (without a sample's shape). Half the change in each element's spin–orbit energy is Fe +0.0118, Cl −0.0006, F −0.0031. That splits what two elements cause together equally between them, and would add up to the first part if second order were exact.", "Orbital moments are means over a site's atoms, projected on orthogonalised (Löwdin) atomic orbitals, in second variation, and positive where parallel to the atom's spin.", "The dipolar part is summed over the spin density of the run without spin–orbit coupling. It leaves out each atom's field on itself, taking an atom to be all the points that lie nearest to it. With touching spheres as the atoms, it would be +0.0023 meV per magnetic atom, in place of +0.0025.", "In its projected form, r²SCAN sees the spin density only along the direction that is being tested, so a tilt of the spins away from that direction has no exchange field. Symmetry lets the spins cant when they lie along some of these directions. The projected form leaves out the energy of that canting, which can exceed the whole anisotropy, and reverse its sign. Second variation in the multicollinear form, which includes canting but can also give an ion a false anisotropy, above all one of spin ½, would make the whole energy along [1 0 0.70] less that along b +0.0215 meV per magnetic atom, in place of +0.0106.", "The finest k-mesh has 400 points, with a smearing of 0.05 eV. The directions are compared by their free energies at that smearing. The PAW data and the cutoff, of 627 eV, are the defaults of the DFT code.", "The remaining notes are on the crystal's structure and ground state.", "The crystal's relaxation moved far from the starting structure."]}, "run_times": {"this_property": ["r²SCAN single point (16 atoms, 50 k-points, spin-polarised): 57 s on 4 vCPUs (Intel Xeon).", "NumPy and SciPy, dipolar sum over the spin density: 17 s on 4 vCPUs (Intel Xeon).", "r²SCAN single point with force-theorem magnetic anisotropy, continued from the converged state, 3 runs (16 atoms, 50 k-points, spin-polarised): from 2.4 min to 11 min (400-point k-mesh for the non-self-consistent bands) on 4 vCPUs (Intel Xeon), summing to 22 min.", "Together these used 95 vCPU-minutes."]}}